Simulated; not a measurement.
{"formula": "TiGeSi", "space_group": "C2/c", "property": "dilute substitutional solute", "of": {"solute": "P"}, "method": {"name": "r²SCAN supercell, relaxed in a fixed cell and corrected for its strain", "program": "dft", "known_error": "In pure non-magnetic metals, plain r²SCAN missed 22 measured heats of solution by 0.13 eV on average and up to 0.5, 32 changes of volume by 0.6 Å³ and up to 3.8, with transition metals' the worst, and 18 bindings with a vacancy by 0.07 eV and up to 0.2, and all three heats at saturation were 0.3 to 0.7 eV too high; no compound was checked."}, "notes": ["One atom of P took the place of one of Si or Ge or Ti in a supercell of 48 atoms that repeats every 9.8 Å, and the atoms were relaxed in the fixed cell. Each of three unlike sites was calculated.", "No site between the atoms was calculated. Each relaxation kept its starting symmetry, so a lower form with less would have been missed. Zero-point motion and the entropy of vibrations are left out."], "structure": {"cell": {"a": 4.901, "b": 8.438, "c": 4.963, "beta": 119.43}, "sites": [["Ti", "4e", 0, 0.1237, 0.25], ["Ge", "4e", 0, 0.7927, 0.25], ["Si", "4e", 0, 0.4634, 0.25]], "relaxed_in": "r²SCAN", "starting_structure": "an ordered model of a disordered alloy, made by putting other elements into a structure from the Materials Project or the Crystallography Open Database and relaxing it with the learned potential PET-OMat"}, "values": {"replaces": "Si", "heat_of_solution_from_its_element_eV": -0.73, "chemical_potential_of_the_replaced_atom_for_that_heat_from_its_element_eV": -0.27, "replaces_at_saturation": "Ge", "heat_of_solution_at_saturation_eV": 0.46, "change_of_volume_Å3_per_solute_atom": -1.4}, "ground_state": {"method": "r²SCAN", "program": "dft", "energy_above_hull_meV_per_atom": 96, "magnetic_order": "none"}, "notes_on_the_results": {"notes": ["Its heat of solution on Si is −0.73 eV, counted from black P (space group Cmce; measured enthalpies usually start from red P or else from white P, which lies higher), so dissolving it gives off heat. That is for the growth of the host that favours the solute most, with a chemical potential, counted from the element at 0 K, of −0.27 eV for Si, in equilibrium with elemental Ge and solid Ti₅Ge₄ from the Materials Project. It would be −0.63 eV on Ge and 2.91 eV on Ti, in the growth that favours each. So those differences aren't site preferences. In a growth in which the host is poorest in Si, the P prefers the site of Si to that of Ge by 0.10 eV. In a growth in which the host is poorest in Ge, the P prefers the site of Si to that of Ge by 0.10 eV. In a growth in which the host is poorest in Ti, the P prefers the site of Ge to that of Si by 0.12 eV. At saturation the heat on Ge is 0.46 eV, with chemical potentials, counted from the elements at 0 K, of −1.09 eV for P and 0.00 eV for Ge, in equilibrium with elemental Ge, solid TiP from the Materials Project and solid TiSi₂ from the Materials Project. The higher that is, the less dissolves. The host lies 96 meV per atom above its competing phases, which set the chemical potentials. Its own atoms' are on average that much higher, and one element's may be several times that, which would shift the heats.", "Relaxing moves the nearest atoms: 2 Si by 0.03 Å outwards on average; 5 Ti by 0.05 Å inwards on average; 3 Ge by 0.05 Å outwards on average. By the cell's stress and the host's bulk modulus, each atom of P would shrink the crystal by 1.4 Å³, or 10% of a mean atom's volume. No moment was put on the solute.", "The remaining notes are on the crystal's structure and ground state.", "Another structure of this formula, one from Alexandria in space group Cmcm, lies 40 meV per atom below the crystal."]}, "run_times": {"this_property": ["Choice of a supercell: 3 s on 16 vCPUs (AMD EPYC).", "r²SCAN single point, 9 runs: from 8 s (6 atoms, 1,536 k-points) to 2.1 min (48 atoms, 192 k-points) on 16 vCPUs (AMD EPYC), summing to 8.4 min.", "r²SCAN relaxation in a fixed cell, 6 runs (48 atoms, 3×3×3 k-mesh): from 30 s (4 steps) to 61 s (8 steps) on 16 vCPUs (AMD EPYC), summing to 4.0 min.", "Together these used 3.3 vCPU-hours.", "Its runs, timed or not, include those on the perfect crystal, but not any shared ones behind its elements' energies and its competing phases."]}}